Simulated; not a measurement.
{"formula": "Rb4K2In2O5", "space_group": "C2/m", "property": "relaxed structure and formation energy", "method": {"name": "r²SCAN", "program": "dft", "known_error": "On oxides and halides in our tests, it missed measured formation enthalpies by 0.07 eV per atom and volumes by 1% on average. Its competing phases and elements may have used any of our builds. Put on one zero, their energies agreed within 0.13 meV per atom in nine of ten, but about one magnetic run in fifty ended in another state."}, "notes": ["A learned potential took the relaxation's first steps, and DFT finished it. No distortion of lower symmetry was looked for, except any that an order of spins or orbitals brings, so the crystal may be unstable against one.", "The hull is built from a list of measured and predicted phases of these elements, in the same method. Most of those were relaxed by a learned potential and then loosely by DFT, which in a few left the potential's cell as it was.", "A label such as Rb1 counts that element's sites, in the structure's order.", "The formation energy is relative to bcc Rb, bcc K, tetragonal In and O₂ molecules.", "Our list of phases has no other structure of this formula, so none was compared.", "The gap of an oxide of Zn, Cd, In or tetravalent Sn in r²SCAN is often half the real one."], "values": {"formation_energy_eV_per_atom": -1.396, "energy_above_hull_meV_per_atom": 8, "cohesive_energy_eV_per_atom": 3.22, "band_gap_eV": 2.01, "gap_is_direct": false, "least_direct_gap_eV": 2.05, "density_g_per_cm3": 4.25, "volume_Å3_per_atom": 21.93, "magnetic_order": "none", "dimensions_of_bonding": 3, "is_polar": false, "nearest_neighbours_Å": {"In–O": 2.08, "K–O": 2.64, "Rb–O": 2.78}, "neighbours": {"Rb1": "5 O (2 at 2.78, 1 at 2.81 and 2 at 3.02 Å)", "Rb2": "5 O (1 at 2.88, 2 at 2.89 and 2 at 3.51 Å), 1 Rb at 3.42 Å and 4 In at 3.51 to 3.73 Å [2 more O at 3.83 Å]", "K": "4 O (2 at 2.64 and 2 at 2.85 Å) [KO₄ tetrahedron, angles 100 to 119°]", "In": "3 O (2 at 2.08 and 1 at 2.18 Å) and 1 In at 3.01 Å [InO₃, with angles of 101 and 111°]", "O1": "2 In at 2.18 Å (180° apart) and 4 Rb (2 at 2.81 and 2 at 2.88 Å)", "O2": "1 In at 2.08 Å, 2 K at 2.64 and 2.85 Å and 4 Rb (3 at 2.78 to 3.02 and 1 at 3.51 Å)"}, "shortest_distances_of_other_pairs_Å": {"Rb–K": 3.22, "K–In": 3.5, "K–K": 3.54}, "lowest_mixture_of_other_formulas": [{"formula": "Rb8In2O7", "space_group": "P2_1/c", "share_of_atoms": 0.594, "formation_energy_eV_per_atom": -1.464, "structure_is_by_analogy": true}, {"formula": "K5InO4", "space_group": "P-1", "share_of_atoms": 0.28, "formation_energy_eV_per_atom": -1.476, "structure_is_from": "the Materials Project"}, {"formula": "Rb2In3", "space_group": "I4/mmm", "share_of_atoms": 0.07, "formation_energy_eV_per_atom": -0.273, "structure_is_from": "the Materials Project"}, {"formula": "KInO2", "space_group": "R-3m", "share_of_atoms": 0.056, "formation_energy_eV_per_atom": -1.816, "structure_is_from": "the Materials Project"}], "energy_above_that_mixture_meV_per_atom": 8}, "structure": {"cell": {"a": 7.082, "b": 12.656, "c": 6.394, "beta": 95.69}, "sites": [["Rb", "4g", 0, 0.2223, 0], ["Rb", "4i", 0.3762, 0, 0.2164], ["K", "4h", 0, 0.2499, 0.5], ["In", "4i", 0.1266, 0, 0.703], ["O", "2a", 0, 0, 0], ["O", "8j", 0.2058, 0.365, 0.2643]], "relaxed_in": "r²SCAN", "before_relaxation": {"source": "a guess, made by putting other elements into another crystal's structure, and relaxing or resizing it with learned potentials", "space_group": "C2/m", "cell": {"a": 7.06, "b": 12.608, "c": 6.442, "beta": 95.42}, "sites": [["Rb", "4g", 0, 0.2228, 0], ["Rb", "4i", 0.3749, 0, 0.221], ["K", "4h", 0, 0.2473, 0.5], ["In", "4i", 0.128, 0, 0.705], ["O", "2a", 0, 0, 0], ["O", "8j", 0.2052, 0.3642, 0.2656]]}}, "notes_on_the_results": {"notes": ["Through its 3 O, In shares a corner with 1 In (In–O–In 180°). That count leaves out Rb and K.", "The relaxed crystal is itself among the listed phases, one built by analogy with a form of Rb₄K₂Zn₂O₅.", "No moments survive from a start with parallel spins.", "The band gap is indirect, from the zone-boundary point k = (0, 1, 0.5) to the zone-boundary point k = (0, 0, 0.5). The least direct gap lies at the zone-boundary point k = (0, 0, 0.5). Here k is in the reciprocal axes of the conventional cell."]}, "run_times": {"relaxation_and_ground_state": ["The learned potential PET-MAD, first guess at the structure, which DFT may not use (13 atoms): 11 s on 4 vCPUs (AMD EPYC).", "r²SCAN single point, 2 runs (13 atoms): 20 s (32 k-points, spin-polarised) and 28 s (135 k-points) on 4 vCPUs (Intel Xeon).", "r²SCAN relaxation (13 atoms, 32 k-points, 6 steps): 22 s on 4 vCPUs (Intel Xeon).", "r²SCAN single point with band energies (13 atoms, 32 k-points, bands at 80 k-points): 7 s on 16 vCPUs (Intel Xeon).", "r²SCAN single point with band energies (13 atoms, 32 k-points, bands at 11 k-points): 11 s on 4 vCPUs (Intel Xeon).", "Together these used 8.0 vCPU-minutes."]}}